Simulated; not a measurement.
{"property": "formation energy and charge levels of a defect in a 2D semiconductor or insulator", "host": "monolayer MoTe₂ (2H)", "formula": "MoTe2", "defect": "an adatom of Cd", "symbol": "Cd_ad", "series": ["Adatoms on monolayer MoTe₂, with what is put in changing", "Monolayers with Cd as an adatom, with the host changing"], "method": "Plane-wave PAW DFT in our DFT code, on a free-standing monolayer that repeats only in its plane, with no symmetry and no vibrations. r²SCAN+rVV10 made 104 rough relaxations in a cell of 36 sites at one k-point, from different sites, remade bonds, random moves and net spins, and from the lowest neutral shapes among 120 relaxations in a learned potential. The search had no starts from the learned potential PET-MAD. In 3,051 other cases its starts gave a neutral form over 0.1 eV (4% of a typical gap) below the other first starts' in 1.0%, and such a form of another defect in 2.4%. That test covered only neutral states. r²SCAN+rVV10 relaxed the lowest few at each charge in the main cell of 108 sites at Γ, and HSE06, which has no dispersion here, relaxed the lowest few of those, and each charge's shape at the next. r²SCAN+rVV10 also tried HSE06's lowest. rev-vdW-DF2 relaxed only r²SCAN+rVV10's lowest, or failing that HSE06's. Each of these three functionals has its own lattice, which is held. Forces were brought under 0.025 eV/Å. The charges from −2 to +2 were tried. The screened hybrid is a single point on HSE06's structure. It is r²SCAN with a share of exact exchange that follows the sheet's calculated screening, from 5% at short range to 100% at long range. Spin–orbit coupling is only in the values that name it, which are single points with any moment along the normal. Each listed charge's lowest state in the main cell was tested by our DFT code's search for lower electronic states. A charged cell is corrected to a lone defect by our own form of the dielectric-slab correction (after Komsa and others, Phys. Rev. X 4, 031044), with r²SCAN+rVV10's static polarisabilities and the far atoms' potentials.", "lab_check_and_known_error": "This kind missed its lab check for levels, sites and ionisation energies, and passed it for the type of doping. The levels were measured by tunnelling in Mo and W dichalcogenides on substrates, while these sheets are free, and are themselves uncertain by 0.1 to 0.35 eV. With spin–orbit shifts added, HSE06's one-electron levels missed 21 measured depths by 0.30 eV on average (14% of the gap, against a mark of 10%), mostly by being shallower, and ordered 87% of clearly different pairs rightly. Its charge transition levels missed 12 by 0.29 eV (15%), the screened hybrid's by 0.27 (14%), and both ordered only 55% rightly. HSE06 had the measured type of doping in 24 of 26 cases, and the site, shape or spin in 10 of 14, some of them measured on thicker crystals, and two hosts' ionisation energies missed by 3% on average. Before doubtful measurements were set aside those were 25 of 29, 10 of 15 and, for three hosts, 6%. No formation energy was checked against a measurement. In r²SCAN+rVV10, and mostly in Mo and W dichalcogenides, a cell about twice as large moved formation energies and levels by 0.02 eV on average (under 1% of the mean energy or gap), though a shallow carrier's can move by 0.2. In that functional VASP repeated 49 formation energies to 0.02 eV on average (0.7% of their mean size), and 99 levels to under 0.01 eV (0.3% of the gap). In 59 cases from across this kind, a search with three times the starts found an HSE06 state that was over 0.1 eV lower (4% of a typical gap) at 10 of 195 charges, by up to 0.85 eV, though at none in a Mo or W dichalcogenide.", "definitions": "A defect counts as named while its guests stay near their sites and no other atom leaves its own by most of a bond. Other defects of the same atoms, such as swaps, weren't searched in full. Charge transition levels are thermodynamic, between the lowest shapes and spins found at each charge, and include the weakly screened energy of charging a sheet in vacuum. Of the band gaps, only the screened hybrid's and G₀W₀'s have that energy too, so a level just beyond another method's edge (a negative depth) can be inside a free sheet's gap. The screened hybrid's depths can be a few tenths of an eV too large, as its gap is mostly wider than G₀W₀'s and lacks spin–orbit coupling. A substrate or a dielectric would narrow the gap, and make donors and acceptors shallower. A carrier spreads over the cell if its mean weight on the outer half of the atoms is over 60% of that on all. A charge that is only such a carrier isn't counted, and a method that doesn't hold a charge has no value for its levels. A defect that is positive at mid-gap acts as a donor, and one that is negative as an acceptor, while a neutral one may still be a deep trap. There two charges are given where a level lies within 0.1 eV, and a neutral defect's spread carrier counts as given up. The screening length is 2π times the in-plane polarisability. One-electron levels are Kohn–Sham eigenvalues above that method's valence band, aligned by the far atoms with no charge correction. They're among the ten bands on either side of the last filled one, less those that spread over the cell. Without spin or spin–orbit coupling each holds two electrons. HSE06's solid reservoirs have r²SCAN+rVV10's cells, which are scaled to its own minimum unless they hold layers, chains or molecules. In a limit that is rich in one of the host's elements, the monolayer sets the other's, and no further compound is considered. A method in which the monolayer is unstable against its elements has no such limits. Heights count from the bent sheet, and nearest atoms are in Å from the defect's middle, with z along the normal. Moments are Hirshfeld's. A small v is a vacancy.", "notes": ["Cd_ad(0) is counted, in r²SCAN+rVV10 and the runs that start from it, with another shape. There: One Cd lies 3.00 Å beyond the sheet's outer plane of atoms, in line with a site of Mo along the normal, with 3 Te at 3.64 Å.", "In HSE06 the level to the charge +2 lies well inside the valence band, and isn't listed.", "At the charge -1, r²SCAN+rVV10 didn't hold a further electron at the defect.", "At the charge -2, r²SCAN+rVV10 didn't hold a further electron at the defect.", "In the screened hybrid the charge +1 is stable over less than 0.15 eV, which is within the method's error."], "host_values": {"lattice_constants_Å": {"HSE06": [3.512], "r²SCAN+rVV10": [3.54], "rev-vdW-DF2": [3.538]}, "bonds_in_HSE06_Å": {"Mo–Te": [2.7]}, "band_gap_eV": {"HSE06": 1.57, "screened hybrid": 1.9, "r²SCAN+rVV10": 1.17, "rev-vdW-DF2": 1.11, "r²SCAN+rVV10 with spin–orbit coupling": 1.04, "G₀W₀ from r²SCAN, on HSE06's structure": 1.67}, "valence_band_from_the_vacuum_eV": {"HSE06": -5.22, "screened hybrid": -5.4, "r²SCAN+rVV10": -5.08, "rev-vdW-DF2": -5.08, "r²SCAN+rVV10 with spin–orbit coupling": -4.95}, "static_screening_length_in_r²SCAN+rVV10_Å": 67.6, "carriers_trapped_by_the_perfect_sheet": {"about": "In the same cells and methods, the sheet with no defect was searched for a pair of holes or of electrons that traps itself, from joined atoms and broken bonds, and in HSE06 for a single carrier, from a few distortions. A positive depth means that they are lower trapped than in the band, and a negative one that the state is metastable. No barrier to trapping was calculated, and none of this was checked against a measurement.", "states": [{"carriers": "an electron", "structure_in_HSE06": "No bond is made or broken. The largest moment is 0.78 μB, on Mo.", "transition": "(0/-1)", "below_the_conduction_band_eV": {"HSE06": -0.06, "screened hybrid": 0.02}}, {"carriers": "two electrons", "structure_in_HSE06": "No bond is made or broken. The largest moment is 0.80 μB, on Mo.", "transition": "(0/-2)", "below_the_conduction_band_eV": {"HSE06": -0.33, "screened hybrid": -0.24}}]}, "formation_energy_eV_per_formula_unit": {"HSE06": -1.0, "r²SCAN+rVV10": -0.66, "rev-vdW-DF2": -0.53}}, "formation_energy_when_neutral_eV": {"caution": "Some of these results are doubtful; see the notes after them.", "from hcp Cd": {"HSE06": 0.82, "r²SCAN+rVV10": 1.08, "rev-vdW-DF2": 0.67}, "notes_on_the_results": {"caution": ["At the charge 0, r²SCAN+rVV10 has another shape or spin than HSE06, and rev-vdW-DF2 starts from that."]}}, "energy_released_as_the_free_neutral_atom_joins_the_sheet_eV": {"HSE06": 0.05, "r²SCAN+rVV10": 0.25, "rev-vdW-DF2": 0.18}, "charge_with_the_Fermi_level_at_mid_gap": {"HSE06": "0", "screened hybrid": "0", "r²SCAN+rVV10": "0", "rev-vdW-DF2": "0"}, "charges_stable_within_the_gap": {"HSE06": [0], "screened hybrid": [1, 0]}, "charge_transition_levels": [{"transition": "(+1/0)", "caution": "Some of these results are doubtful; see the notes after them.", "from_the_vacuum_eV": {"HSE06": -5.47, "screened hybrid": -5.39, "r²SCAN+rVV10": -5.34, "r²SCAN+rVV10 with spin–orbit coupling": -5.31}, "above_the_valence_band_eV": {"HSE06": -0.26, "screened hybrid": 0.01, "r²SCAN+rVV10": -0.26, "r²SCAN+rVV10 with spin–orbit coupling": -0.36}, "below_the_conduction_band_eV": {"HSE06": 1.83, "screened hybrid": 1.89, "r²SCAN+rVV10": 1.44, "r²SCAN+rVV10 with spin–orbit coupling": 1.4}, "notes_on_the_results": {"caution": ["At the charge 0, r²SCAN+rVV10 has another shape or spin than HSE06, and rev-vdW-DF2 starts from that. At the charge +1 the carrier is lower when spread over the cell in HSE06, where a higher state that holds it is counted."]}}], "agreement_of_the_methods": "HSE06, r²SCAN+rVV10 and rev-vdW-DF2 agree on the sign of the formation energy from the elements, and span 0.41 eV, or 38% of the largest. HSE06, screened hybrid, r²SCAN+rVV10 and rev-vdW-DF2 agree on its charge at mid-gap. From the vacuum, the 3 functionals' (+1/0) levels span 0.13 eV, or 8% of HSE06's gap.", "states": [{"charge": 1, "method": "HSE06", "net_spin_μB": 1, "structure": "One Cd lies 2.42 Å beyond the sheet's outer plane of atoms, in a hollow, with 3 Te at 3.19 Å.", "largest_moments_μB": ["Cd 0.46", "Mo 0.21", "Mo 0.21", "Mo 0.21", "Mo -0.07", "Mo -0.07", "Mo -0.07"], "Bader_charges_e": ["Cd +0.41"], "one_electron_levels_in_the_gap_eV": {"HSE06": ["0.38: down, empty, 39% on Cd, 31% on Mo, 30% on Te"], "r²SCAN+rVV10 with spin–orbit coupling": ["0.10: empty"]}, "charge_correction_eV": 0.74, "nearest_atoms": ["Cd 0.00 0.00 4.23", "Te 1.78 1.03 1.79", "Te -1.78 1.03 1.79", "Te 0.00 -2.06 1.79", "Mo 0.00 2.04 0.04", "Mo 1.76 -1.02 0.04", "Mo -1.76 -1.02 0.04", "Te 0.00 4.08 1.82", "Te 3.53 -2.04 1.82", "Te -3.53 -2.04 1.82"], "next_states_found": [{"higher_by_eV": {"HSE06": 0.04}, "net_spin_μB": 1, "structure": "One Cd lies 2.36 Å beyond the sheet's outer plane of atoms, in line with a site of Mo along the normal, with 3 Te at 3.14 Å."}]}, {"charge": 0, "method": "HSE06", "net_spin_μB": 0, "structure": "One Cd lies 3.55 Å beyond the sheet's outer plane of atoms, in line with a site of Mo along the normal, with 3 Te at 4.09 Å. No covalent bond's length joins the Cd to the sheet.", "Bader_charges_e": ["Cd +0.03"], "one_electron_levels_in_the_gap_eV": {"HSE06": [], "r²SCAN+rVV10 with spin–orbit coupling": []}, "nearest_atoms": ["Cd 0.00 0.00 5.34", "Te -0.01 2.03 1.79", "Te 1.75 -1.02 1.79", "Te -1.77 -1.02 1.79", "Mo -0.01 0.00 0.01", "Te 3.51 2.03 1.79", "Te -0.01 -4.06 1.79", "Te -3.52 2.03 1.79"]}], "lowest_neutral_shapes_of_the_search": [{"method": "r²SCAN+rVV10, roughly, in the small cell", "above_the_lowest_eV": 0.0, "net_spin_μB": 0, "structure": "One Cd lies 3.06 Å beyond the sheet's outer plane of atoms, in line with a site of Mo along the normal, with 3 Te at 3.69 Å."}, {"method": "r²SCAN+rVV10, roughly, in the small cell", "above_the_lowest_eV": 0.02, "net_spin_μB": 0, "structure": "One Cd lies 3.13 Å beyond the sheet's outer plane of atoms, in a hollow, with 3 Te at 3.71 and 3.76 (×2) Å."}], "run_times": ["r²SCAN+rVV10 single point in our DFT code (36 atoms): 14 s on 4 vCPUs (AMD EPYC).", "r²SCAN+rVV10 rough relaxations of the search, up to eight in turn, in our DFT code, 19 runs (37 atoms): 64 to 4,399 s each on 4 vCPUs (AMD EPYC 9755).", "relaxations with a learned potential, and not DFT (37 atoms): 2 s on one shared H100.", "r²SCAN+rVV10 single point in our DFT code, 5 runs (108 to 109 atoms): 43 to 210 s each on 16 vCPUs (AMD EPYC, AMD EPYC 9755, Intel Xeon 6975P-C).", "r²SCAN+rVV10 relaxation in our DFT code, 14 runs (109 atoms): 126 to 1,083 s each on 16 vCPUs (AMD EPYC 9755).", "HSE06 single point in our DFT code (108 atoms): 14 s on one H100.", "HSE06 relaxation in our DFT code, 8 runs (109 atoms): 16 to 31 s each on one H100.", "HSE06 search for a lower electronic state in our DFT code, 4 runs (109 atoms): 49 to 184 s each on one H100.", "r²SCAN+rVV10 search for a lower electronic state in our DFT code, 5 runs (109 atoms): 607 to 3,938 s each on 16 vCPUs (AMD EPYC 9755).", "screened hybrid single point in our DFT code (108 atoms): 31 s on one H200.", "screened hybrid single point with a search for a lower electronic state in our DFT code, 3 runs (109 atoms): 54 to 150 s each on one H100.", "rev-vdW-DF2 single point in our DFT code (108 atoms): 26 s on 16 vCPUs (AMD EPYC).", "rev-vdW-DF2 relaxation with a search for a lower electronic state in our DFT code, 3 runs (109 atoms): 163 to 716 s each on 16 vCPUs (AMD EPYC 9755).", "r²SCAN+rVV10 spin–orbit single point in our DFT code (108 atoms): 15 s on one H200.", "r²SCAN+rVV10 spin–orbit single point with a search for a lower electronic state in our DFT code, 3 runs (109 atoms): 24 to 66 s each on one H100."]}